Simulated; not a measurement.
{"material": "Pm-3m BaMoO₃(100) on C2/m Pt₃Si(11-1)", "family": "joints between two conductors", "design": {"substrate": "Pt3Si", "film": "BaMoO3", "fit": 1}, "method": "One abrupt interface between two stoichiometric slabs in vacuum, at 0 K, with the film strained to the substrate. Indices are on the axes of each space group's standard setting. Each crystal was relaxed beforehand in r²SCAN+rVV10 in VASP. The learned potential PET-MAD ranked its faces and endings, and with D3 chose the arrangement, and but for magnetic metals and some other magnets set the film's thinning and inner displacements and each slab's far face, which DFT holds as they are. r²SCAN+rVV10 in our DFT code (PAW, 480 eV, dipole correction) relaxed up to 6 Å on each side of the interface, and the same atoms of each slab alone, for up to three pairs of endings. The values are those of the pair with the highest work of separation less the cost of its two cuts, which is the potential's less what the bare slabs gain in DFT.", "check_against_measurements": {"summary": "The works were compared with published values for 30 pairs. The 6 pairs of solid elements, whose values rest on estimated surface energies, were 0.27 J/m² off (root mean square), but the 24 of a metal on a carbide, nitride or boride, mostly measured as liquid drops and then raised by 28% (the median by which the solid metals' calculated surface energies exceed their liquids' measured surface tensions), were 1.3 J/m² too high on average, and their differences hardly beat predicting none (1.15 against 1.26 J/m²). The work functions of 41 faces, nearly all of elements, were 0.31 eV off, and 0.11 eV too low on average. Works between other compounds, and the distance, are unchecked. About a fifth of the library was added after this comparison: most of its magnets, ordered alloys and semimetals, every crystal of over 24 atoms, and those with Pr, Nd or a noble gas.", "properties": {"work of separation": {"bar": "missed, with an error in a change of 1.18 J/m², against a bar of 0.45 and 1.44 for predicting no change", "least_change_taken_as_resolved": "1.45 J/m²"}, "contact potential": {"bar": "missed, with an error in a change of 0.41 eV, against a bar of 0.30 and 0.82 for predicting no change", "least_change_taken_as_resolved": "0.45 eV"}}}, "warnings": ["Nothing tests whether the two crystals would react, or whether this interface could be grown. Other faces, endings or oxygen contents can give very different values."], "substrate": {"formula": "Pt3Si", "space_group": "C2/m", "lattice_lengths_A": [7.682, 7.844, 5.382], "face": "(11-1)", "cells_in_the_ending": 1, "outer_planes_before_relaxing": "Pt, Pt₂Si at 0.7 Å, Pt₂Si at 2.5 Å", "bare_work_function_eV": 5.37}, "film": {"formula": "BaMoO3", "space_group": "Pm-3m", "lattice_lengths_A": [4.03, 4.03, 4.03], "face": "(100)", "cells_in_the_ending": 1, "outer_planes_before_relaxing": "MoO₂, BaO at 2.0 Å", "note": "The lattice lengths are the unstrained crystal's, and the bare levels the strained film's.", "bare_work_function_eV": 3.24}, "fit": "5 cells of BaMoO₃(100) on 3 of Pt₃Si(11-1), with [011] along [101], in 80.1 Å² and 147 atoms; the film is strained by +0.4% and −1.7% in the plane and +0.7% along its normal", "values": {"work_of_separation_J_per_m2": 1.78, "shortest_distance_across_A": 2.2, "contact_potential_eV": -2.13}, "standard_errors": {}, "definitions": {"work_of_separation_J_per_m2": "The energy to part the interface into two relaxed slabs, with the film still strained.", "shortest_distance_across_A": "The shortest distance between an atom of the substrate and one of the film.", "contact_potential_eV": "The film's work function less the substrate's, on the bare faces that join."}, "search": ["the learned potential PET-MAD, with D3's dispersion, relaxed 32 placings of 4 pairs of endings, and has a work of separation of 1.86 J/m² for this one", "Pt₃Si ends, before relaxing and in one cell of its face, in Pt, Pt₂Si at 0.7 Å, Pt₂Si at 2.5 Å", "BaMoO₃ ends, before relaxing and in one cell of its face, in MoO₂, BaO at 2.0 Å"], "other_endings": ["in the same DFT with BaMoO₃ ending in BaO, MoO₂ at 2.0 Å, which ranks 0.11 J/m² behind: contact potential −3.75 eV and work of separation 1.67 J/m² (its joined cell's furthest atom, of Pt, moved 0.46 Å)", "in the same DFT with Pt₃Si ending in Pt₂Si, Pt at 0.8 Å, Pt at 2.0 Å, Pt₂Si at 2.7 Å and BaMoO₃ ending in BaO, MoO₂ at 2.0 Å, which ranks 0.21 J/m² behind: contact potential −3.86 eV and work of separation 1.69 J/m² (its joined cell's furthest atom, of Pt, moved 0.73 Å)"], "bonding": "shortest distance across 2.20 Å (O–Pt, the film's atom first); contacts within 1.17 times their covalent radii and 0.7 Å of both atoms' shortest: O–Pt 2.5 per nm² at 2.20–2.28 Å, Mo–Pt 6.2 per nm² at 2.54–2.83 Å, Mo–Si 1.2 per nm² at 2.97 Å", "structure": {"cell_A": [[-2.805, 4.866, 0.0], [-13.663, -4.866, 0.0], [0.0, 0.0, 38.4]], "symbols": "Pt Pt Si Pt Pt Si Pt Pt Pt Pt Si Pt Pt Si Pt Pt Pt Pt Si Pt Pt Si Pt Pt Pt Pt Si Pt Pt Si Pt Pt Pt Pt Si Pt Pt Si Pt Pt Pt Pt Si Pt Pt Si Pt Pt Pt Pt Si Pt Pt Si Pt Pt Pt Pt Si Pt Pt Si Pt Pt Pt Pt Si Pt Pt Si Pt Pt Ba O Mo O O Ba O Mo O O Ba O Mo O O Ba O Mo O O Ba O Mo O O Ba O Mo O O Ba O Mo O O Ba O Mo O O Ba O Mo O O Ba O Mo O O Ba O Mo O O Ba O Mo O O Ba O Mo O O Ba O Mo O O Ba O Mo O O", "substrate_atoms": 72, "positions_from_the_learned_potential_A": [[-8.68, 0.44, 7.19], [-5.88, -0.24, 7.41], [-4.3, 2.48, 7.46], [-6.72, 2.49, 7.65], [-4.89, 3.84, 9.42], [-4.43, -0.56, 9.26], [-8.67, 1.59, 9.59], [-5.96, 1.27, 10.1], [-5.45, -1.23, 11.34], [-5.59, 3.34, 11.96], [-7.06, 0.58, 12.03], [-9.44, 1.04, 12.15], [-7.38, 2.23, 13.78], [-4.26, 2.69, 13.89], [-0.25, -0.06, 13.91], [-3.08, -0.35, 14.58], [-5.38, 1.99, 15.84], [-8.12, 1.72, 16.42], [-4.1, -1.01, 16.63], [-3.75, 4.24, 16.45], [-10.18, 0.67, 18.35], [-7.06, 0.75, 18.41], [-5.41, 3.38, 18.47], [-8.3, 2.69, 18.94], [-3.19, 0.44, 7.19], [-3.19, 4.63, 7.41], [-12.48, -2.38, 7.46], [-14.89, -2.38, 7.65], [-13.07, -1.02, 9.42], [-15.41, -0.56, 9.26], [-3.18, 1.59, 9.59], [-14.14, -3.6, 10.1], [-2.76, 3.64, 11.34], [-13.77, -1.53, 11.96], [-1.58, 0.58, 12.03], [-3.95, 1.04, 12.15], [-1.89, 2.23, 13.78], [-12.44, -2.17, 13.89], [-11.22, -0.06, 13.9], [-14.05, -0.39, 14.54], [-13.56, -2.89, 15.81], [-2.66, 1.64, 16.45], [-15.09, -1.09, 16.58], [-11.91, -0.62, 16.44], [-4.68, 0.67, 18.36], [-1.54, 0.68, 18.44], [-13.6, -1.51, 18.47], [-2.62, 2.75, 18.91], [-14.16, 0.44, 7.19], [-11.36, -0.24, 7.41], [-6.99, -2.38, 7.46], [-9.4, -2.38, 7.65], [-7.58, -1.02, 9.42], [-9.92, -0.56, 9.26], [-11.36, -3.27, 9.59], [-11.45, 1.27, 10.1], [-10.94, -1.23, 11.34], [-8.28, -1.53, 11.96], [-12.55, 0.58, 12.03], [-12.12, -3.82, 12.15], [-10.06, -2.64, 13.78], [-6.95, -2.17, 13.89], [-5.74, -0.06, 13.93], [-8.55, -0.34, 14.59], [-10.83, 1.95, 15.82], [-10.82, -3.24, 16.3], [-9.59, -1.08, 16.57], [-6.44, -0.59, 16.47], [-12.78, -4.18, 18.15], [-12.57, 0.66, 18.38], [-8.21, -1.4, 18.42], [-10.87, -2.15, 18.75], [-12.84, -4.29, 31.14], [-14.24, -1.86, 31.21], [-14.24, -1.86, 29.19], [-12.31, -2.34, 29.2], [-1.1, 1.06, 29.21], [-12.84, -4.29, 27.15], [-14.24, -1.85, 27.14], [-14.24, -1.86, 25.14], [-12.32, -2.34, 25.15], [-1.1, 1.06, 25.14], [-12.85, -4.32, 23.06], [-14.27, -1.85, 23.13], [-14.21, -1.91, 21.06], [-12.34, -2.36, 21.26], [-1.07, 1.05, 21.16], [-3.03, 1.55, 31.14], [-4.43, 3.98, 31.21], [-4.43, 3.98, 29.19], [-2.5, 3.5, 29.2], [-4.96, 2.04, 29.21], [-3.03, 1.55, 27.15], [-4.43, 3.99, 27.14], [-4.44, 3.98, 25.13], [-2.51, 3.5, 25.15], [-4.96, 2.04, 25.14], [-3.02, 1.56, 23.07], [-4.41, 3.99, 23.12], [-4.49, 3.97, 21.09], [-2.54, 3.43, 21.02], [-4.99, 2.05, 21.21], [-7.93, -1.37, 31.14], [-9.34, 1.06, 31.21], [-9.34, 1.06, 29.19], [-7.41, 0.58, 29.2], [-9.86, -0.88, 29.21], [-7.94, -1.37, 27.15], [-9.33, 1.07, 27.14], [-9.33, 1.06, 25.12], [-7.41, 0.58, 25.14], [-9.85, -0.88, 25.14], [-7.9, -1.38, 23.03], [-9.32, 1.09, 23.1], [-9.33, 0.98, 21.02], [-7.4, 0.53, 21.11], [-9.84, -0.87, 21.25], [-6.88, 2.52, 31.14], [-5.48, 0.09, 31.21], [-5.48, 0.09, 29.19], [-3.55, -0.4, 29.2], [-6.0, -1.86, 29.21], [-6.89, 2.52, 27.15], [-5.48, 0.09, 27.14], [-5.48, 0.09, 25.13], [-3.56, -0.4, 25.13], [-6.0, -1.86, 25.14], [-6.91, 2.51, 23.05], [-5.5, 0.08, 23.12], [-5.43, 0.14, 21.07], [-3.55, -0.35, 21.22], [-5.93, -1.86, 21.03], [-11.79, -0.4, 31.14], [-10.39, -2.83, 31.21], [-10.39, -2.83, 29.19], [-11.26, 1.55, 29.2], [-13.71, 0.09, 29.21], [-11.79, -0.4, 27.15], [-10.38, -2.83, 27.14], [-10.38, -2.82, 25.15], [-11.26, 1.55, 25.15], [-13.72, 0.09, 25.15], [-11.79, -0.41, 23.08], [-10.38, -2.82, 23.17], [-10.37, -2.88, 21.16], [-11.28, 1.54, 21.16], [-13.71, 0.11, 21.2]], "relaxed_positions_A": [[-8.68, 0.44, 7.19], [-5.88, -0.24, 7.41], [-4.3, 2.48, 7.46], [-6.72, 2.49, 7.65], [-4.89, 3.84, 9.42], [-4.43, -0.56, 9.26], [-8.67, 1.59, 9.59], [-5.96, 1.27, 10.1], [-5.45, -1.23, 11.34], [-5.59, 3.34, 11.96], [-7.06, 0.58, 12.03], [-9.44, 1.04, 12.15], [-7.38, 2.23, 13.78], [-4.26, 2.69, 13.89], [-0.24, -0.07, 13.93], [-3.07, -0.36, 14.57], [-5.36, 1.97, 15.85], [-8.12, 1.67, 16.39], [-4.1, -1.05, 16.62], [-3.74, 4.19, 16.47], [-10.15, 0.66, 18.35], [-7.09, 0.71, 18.41], [-5.41, 3.34, 18.47], [-8.27, 2.69, 18.87], [-3.19, 0.44, 7.19], [-3.19, 4.63, 7.41], [-12.48, -2.38, 7.46], [-14.89, -2.38, 7.65], [-13.07, -1.02, 9.42], [-15.41, -0.56, 9.26], [-3.18, 1.59, 9.59], [-14.14, -3.6, 10.1], [-2.76, 3.64, 11.34], [-13.77, -1.53, 11.96], [-1.58, 0.58, 12.03], [-3.95, 1.04, 12.15], [-1.89, 2.23, 13.78], [-12.44, -2.17, 13.89], [-11.22, -0.07, 13.91], [-14.05, -0.4, 14.54], [-13.54, -2.92, 15.82], [-2.67, 1.57, 16.44], [-15.08, -1.16, 16.57], [-11.88, -0.67, 16.45], [-4.7, 0.65, 18.39], [-1.52, 0.63, 18.48], [-13.58, -1.57, 18.47], [-2.63, 2.69, 18.86], [-14.16, 0.44, 7.19], [-11.36, -0.24, 7.41], [-6.99, -2.38, 7.46], [-9.4, -2.38, 7.65], [-7.58, -1.02, 9.42], [-9.92, -0.56, 9.26], [-11.36, -3.27, 9.59], [-11.45, 1.27, 10.1], [-10.94, -1.23, 11.34], [-8.28, -1.53, 11.96], [-12.55, 0.58, 12.03], [-12.12, -3.82, 12.15], [-10.06, -2.64, 13.78], [-6.95, -2.17, 13.89], [-5.72, -0.05, 13.94], [-8.55, -0.35, 14.56], [-10.81, 1.92, 15.82], [-10.81, -3.28, 16.29], [-9.56, -1.14, 16.54], [-6.44, -0.63, 16.47], [-12.75, -4.23, 18.15], [-12.56, 0.63, 18.38], [-8.21, -1.44, 18.42], [-10.87, -2.19, 18.74], [-12.83, -4.25, 31.13], [-14.24, -1.82, 31.2], [-14.24, -1.81, 29.18], [-12.31, -2.3, 29.19], [-1.1, 1.1, 29.2], [-12.84, -4.25, 27.13], [-14.24, -1.81, 27.13], [-14.24, -1.81, 25.13], [-12.31, -2.3, 25.14], [-1.1, 1.11, 25.15], [-12.86, -4.27, 23.03], [-14.28, -1.81, 23.17], [-14.2, -1.83, 21.02], [-12.34, -2.31, 21.32], [-1.06, 1.12, 21.12], [-3.03, 1.59, 31.13], [-4.43, 4.02, 31.2], [-4.43, 4.03, 29.18], [-2.5, 3.54, 29.19], [-4.95, 2.08, 29.2], [-3.03, 1.59, 27.13], [-4.43, 4.03, 27.13], [-4.43, 4.02, 25.12], [-2.51, 3.54, 25.16], [-4.95, 2.08, 25.13], [-3.01, 1.61, 23.04], [-4.4, 4.04, 23.14], [-4.49, 4.02, 21.06], [-2.51, 3.48, 20.99], [-4.99, 2.09, 21.22], [-7.93, -1.33, 31.13], [-9.33, 1.1, 31.2], [-9.33, 1.11, 29.18], [-7.4, 0.62, 29.19], [-9.86, -0.84, 29.2], [-7.93, -1.33, 27.13], [-9.33, 1.11, 27.13], [-9.33, 1.11, 25.12], [-7.4, 0.62, 25.14], [-9.85, -0.83, 25.14], [-7.88, -1.33, 23.0], [-9.3, 1.12, 23.12], [-9.36, 1.01, 20.97], [-7.39, 0.56, 21.04], [-9.84, -0.83, 21.28], [-6.88, 2.57, 31.13], [-5.48, 0.13, 31.2], [-5.48, 0.13, 29.18], [-3.55, -0.36, 29.19], [-6.0, -1.82, 29.2], [-6.88, 2.56, 27.13], [-5.48, 0.14, 27.13], [-5.47, 0.13, 25.12], [-3.55, -0.36, 25.13], [-6.0, -1.81, 25.14], [-6.91, 2.55, 23.01], [-5.49, 0.12, 23.14], [-5.41, 0.2, 21.04], [-3.54, -0.3, 21.21], [-5.92, -1.81, 20.99], [-11.78, -0.35, 31.13], [-10.38, -2.79, 31.2], [-10.38, -2.79, 29.18], [-11.26, 1.59, 29.19], [-13.71, 0.13, 29.2], [-11.79, -0.36, 27.13], [-10.38, -2.78, 27.13], [-10.38, -2.78, 25.13], [-11.25, 1.6, 25.14], [-13.72, 0.14, 25.15], [-11.79, -0.35, 23.07], [-10.37, -2.79, 23.18], [-10.36, -2.82, 21.15], [-11.27, 1.59, 21.14], [-13.72, 0.14, 21.18]], "largest_force_eV_per_A": 0.06}, "run_times": ["structure search with the learned potential PET-MAD and D3 (147 atoms): 405 s on 16 vCPUs (AMD EPYC).", "r²SCAN+rVV10 relaxation of a slab in our DFT code, 3 runs (75 to 147 atoms): 382 to 5,719 s each on 16 vCPUs (AMD EPYC, Intel Xeon).", "r²SCAN+rVV10 single point of a slab in our DFT code, 3 runs (75 to 147 atoms): 236 to 2,135 s each on 16 vCPUs (AMD EPYC, Intel Xeon).", "r²SCAN+rVV10 relaxation of a slab in our DFT code, 4 runs (72 to 147 atoms): 77 to 601 s each on 16 vCPUs (AMD EPYC, Intel Xeon).", "r²SCAN+rVV10 single point of a slab in our DFT code, 4 runs (72 to 147 atoms): 54 to 533 s each on 16 vCPUs (AMD EPYC, Intel Xeon)."]}